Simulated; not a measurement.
{"formula": "CsPbCl3", "space_group": "Pm-3m", "property": "relaxed structure and ground state", "method": {"name": "PBE0", "program": "dft", "in_general": "The crystal is relaxed with density functional theory in a plane-wave PAW code, using PBE0, a hybrid functional with a quarter of exact exchange, with spin. DFT starts from a learned potential's guess (PET-MAD or PET-OMat) where that lies near the starting structure, and from the starting structure too where the guess goes far. A few collinear magnetic orders are tried wherever a moment survives, and the relaxation keeps the starting symmetry unless such an order lowers it. All this is at 0 K, for perfectly ordered crystals, without zero-point energy, spin–orbit coupling, a Hubbard U or long-range dispersion forces. Here r²SCAN relaxes each crystal first and searches its magnetic orders. PBE0 then relaxes it again on a coarser k-mesh, and its energy is corrected to the usual mesh by the change that r²SCAN shows between the two. In HSE06, where we tested it, that leaves an error of about 2 meV per atom in an insulator, and up to 20 in a metal. Where both functionals give a crystal no moments and a gap of over 0.15 eV, and r²SCAN shows that the coarser mesh displaces its structure, that is corrected in the same way.", "caveats": ["Spin–orbit coupling, which is left out, may narrow this gap. In our tests on 186 insulators with lead, pooled over methods from PBE and r²SCAN to hybrids and G₀W₀, it took 0.3 eV off the gap in the median, and up to 1.4."]}, "values": {"volume_Å3_per_atom": 37.14, "density_g_per_cm3": 3.99, "formation_energy_eV_per_atom": -1.633, "band_gap_eV": 3.5, "least_direct_gap_eV": 3.5, "magnetic_order": "none"}, "structure": {"cell": {"a": 5.705}, "sites": [["Cs", "1a", 0, 0, 0], ["Pb", "1b", 0.5, 0.5, 0.5], ["Cl", "3c", 0, 0.5, 0.5]], "relaxed_in": "PBE0", "starting_structure": "a calculated one from the Materials Project", "before_relaxation": {"space_group": "Pm-3m", "cell": {"a": 5.68}, "sites": [["Cs", "1a", 0, 0, 0], ["Pb", "1b", 0.5, 0.5, 0.5], ["Cl", "3c", 0, 0.5, 0.5]]}}, "notes_on_the_results": {"notes": ["Relaxed CsPbCl₃: space group Pm-3m, 5 atoms in the primitive cell, 37.14 Å³ per atom, 3.99 g/cm³", "Neighbours: Cs has 12 Cl at 4.03 Å [CsCl₁₂ cuboctahedron]. Pb has 6 Cl at 2.85 Å [PbCl₆ octahedron]. Cl has 2 Pb at 2.85 Å (180° apart) and 4 Cs at 4.03 Å.", "Formation energy: −1.633 eV per atom, from bcc Cs (space group Im-3m), fcc Pb (space group Fm-3m) and Cl₂ molecules.", "Magnetism: no moments.", "r²SCAN had relaxed the crystal to 36.52 Å³ per atom.", "Band gap (PBE0): 3.50 eV, direct, at R. Spin–orbit coupling, which is left out, may narrow this gap. In our tests on 186 insulators with lead, pooled over methods from PBE and r²SCAN to hybrids and G₀W₀, it took 0.3 eV off the gap in the median, and up to 1.4. On this structure r²SCAN's gap is 2.53 eV, and direct."]}, "run_times": {"this_calculation": ["r²SCAN single point, 3 runs (5 atoms): from 2 s (32 k-points) to 5 s (54 k-points, spin-polarised) on 4 vCPUs, summing to 10 s.", "r²SCAN relaxation, 2 runs (5 atoms, 4 steps): 6 s (54 k-points) and 9 s (256 k-points) on 4 vCPUs (AMD EPYC).", "PBE0 relaxation (5 atoms, 32 k-points, 4 steps): 18 s on 16 vCPUs (AMD EPYC).", "r²SCAN single point with band energies, 2 runs (5 atoms, 54 k-points): 1 s (bands at 2 k-points) and 4 s (bands at 28 k-points) on 4 vCPUs.", "PBE0 single point (5 atoms, 54 k-points): 6 s on 16 vCPUs (AMD EPYC).", "Together these used 8.4 vCPU-minutes."]}}